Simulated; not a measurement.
{"formula": "MnCrN2", "space_group": "P6_3/mmc", "property": "magnetic ordering temperature, exchange couplings and magnons", "method": {"name": "r²SCAN linear response, with a classical Monte Carlo", "program": "The DFT code and UppASD 6.0.2"}, "notes": ["The spins are turned slightly, with all the electrons free to relax, and the energy is mapped on E = −Σ J e·e over pairs of unit vectors, so a positive J favours parallel spins.", "The response is on a k-mesh of 648 points, with 172 empty bands and a smearing of 0.1 eV.", "The model leaves out anisotropy, which can hold a collinear order against a small gain.", "The Curie–Weiss temperature is much rougher than an ordering temperature, and can have the wrong sign where couplings compete.", "A coupling's neighbours are the number of such pairs that an atom of its first site has, on average.", "The remaining notes are on the crystal's structure and ground state.", "A non-collinear magnetic order, of which none was calculated, may be lower.", "r²SCAN can give a metal moments that are too large, or that the real one lacks, and can choose the wrong order."], "caution": "Some of these results are doubtful; see the notes after them.", "values": {"neel_temperature_K": null, "mean_field_temperature_K": null, "curie_weiss_temperature_K": -1110, "model_keeps_the_order": false, "magnon_bandwidth_meV": null, "mean_spins_with_what_they_induce_μB": {"Mn": 3.88, "Cr": 1.3}, "chief_couplings": [{"pair": "Mn–Cr", "distance_Å": 2.59, "neighbours": 2, "spins": "opposed", "J_meV": -36.2}, {"pair": "Mn–Cr", "distance_Å": 3.83, "neighbours": 12, "spins": "33% opposed", "J_meV": 16.2}, {"pair": "Mn–Mn", "distance_Å": 2.81, "neighbours": 2, "spins": "parallel", "J_meV": -60.9}, {"pair": "Mn–Mn", "distance_Å": 2.81, "neighbours": 4, "spins": "opposed", "J_meV": -41.5}, {"pair": "Mn–Mn", "distance_Å": 5.63, "neighbours": 2, "spins": "parallel", "J_meV": 9.0}, {"pair": "Mn–Mn", "distance_Å": 5.63, "neighbours": 4, "spins": "parallel", "J_meV": -0.4}, {"pair": "Mn–Mn", "distance_Å": 5.9, "neighbours": 8, "spins": "opposed", "J_meV": -3.4}, {"pair": "Mn–Mn", "distance_Å": 5.9, "neighbours": 4, "spins": "parallel", "J_meV": -2.0}, {"pair": "Cr–Cr", "distance_Å": 2.81, "neighbours": 6, "spins": "67% opposed", "J_meV": -60.1}, {"pair": "Cr–Cr", "distance_Å": 5.63, "neighbours": 4, "spins": "parallel", "J_meV": -9.9}, {"pair": "Cr–Cr", "distance_Å": 5.63, "neighbours": 2, "spins": "parallel", "J_meV": 5.6}]}, "structure": {"cell": {"a": 2.815, "c": 10.374}, "sites": [["Mn", "2a", 0, 0, 0], ["Cr", "2b", 0, 0, 0.25], ["N", "4f", "1/3", "2/3", 0.1315]], "relaxed_in": "r²SCAN", "starting_structure": "a guess, made by putting other elements into another crystal's structure, and relaxing or resizing it with learned potentials"}, "ground_state": {"method": "r²SCAN", "program": "dft", "energy_above_hull_meV_per_atom": 230, "magnetic_order": "antiferromagnetic"}, "notes_on_the_results": {"notes": ["With all its spins parallel, the crystal lies 98 meV per spin above this order in r²SCAN, which is far less than in the model. So its spins don't follow the model, and none of these values can be relied on.", "In this calculation it is a metal.", "All of one atom's couplings add up to: Mn +198, Cr +225 meV. In such a sum each counts as positive where it favours this order. The model fades them out between 7 and 14 Å, and each sum is of the faded ones, though the chief couplings are given whole. Pairs that the crystal's symmetry relates have different couplings in this order, which no Heisenberg model on a rigid lattice would give. One cause may be that the order strains the cell, so that the pairs' lengths differ from those listed by up to 0.10 Å. The couplings are therefore averaged, and then add up to: Mn +268, Cr +228 meV. In the model, parallel spins lie 247 meV per spin above this order, with the structure held.", "Cooled in UppASD, the model ends in a spiral or canted state, 39 meV per spin below this order. That gain is 23.7% of the cooled state's energy. In that state the Cr–Cr pairs at 2.81 Å that are parallel in this order have a mean cosine of −0.50, and the Mn–Cr pairs at 3.83 Å that are opposed in this order have a mean cosine of +0.50. That is for the averaged couplings. With those that were calculated, a small turn lowers this order's energy markedly, so a canted state or another order may lie lower.", "In a classical Monte Carlo (UppASD) the cooled state orders at 791 K, against 1280 K in mean field. Since that state isn't the collinear order that was calculated, neither of its temperatures is given as a value. Couplings from small turns may not hold so far from the calculated order, so they suggest only that turning some spins would lower it.", "The remaining notes are on the crystal's structure and ground state.", "Another structure of this formula, one from the Materials Project in space group Pna2_1, lies 56 meV per atom below the crystal.", "In its magnetic order, a distortion strains the crystal by up to 1.8% and shifts atoms by up to 0.03 Å, which is averaged out in the structure that is given."]}, "run_times": {"this_property": ["r²SCAN single point (16 atoms, 112 k-points, spin-polarised, light settings): 16 s on 4 vCPUs (Intel Xeon).", "r²SCAN single point with exchange couplings (16 atoms, 648 k-points, spin-polarised): 1.9 h on 16 vCPUs (AMD EPYC).", "UppASD, classical Heisenberg Monte Carlo temperature scan with the model's ground state (8 spins and 2,568 couplings per cell, supercells of some thousands of spins): 57 s on 16 vCPUs (AMD EPYC).", "Together these used 31 vCPU-hours."]}}